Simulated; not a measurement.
{"formula": "Y2RuAl", "space_group": "P4/mmm", "property": "Bader charges", "method": {"name": "r²SCAN, with Bader's analysis of the density", "program": "our DFT code", "known_error": "In our tests on over 100 crystals, our DFT code's and VASP's mean charges of an element differed by 0.01 e in the median, and by about 0.3 e at most, in perchlorates, where our DFT code's match a calculation with all the electrons."}, "notes": ["A Bader charge is not an oxidation state: in a salt it's usually smaller, and in an alloy it also counts how the atoms share the space.", "Our own script averages the atoms' charges, and gives any maximum of the density on a bond between two like atoms of a non-metal or metalloid to those atoms.", "Electrons between the atoms, as in an electride, count as an atom's unless the density has a maximum there."], "structure": {"cell": {"a": 3.501, "c": 7.073}, "sites": [["Y", "2g", 0, 0, 0.2288], ["Ru", "1c", 0.5, 0.5, 0], ["Al", "1d", 0.5, 0.5, 0.5]], "relaxed_in": "r²SCAN", "starting_structure": "a calculated one from the Open Quantum Materials Database"}, "values": {"mean_charges_e": {"Y": 1.48, "Ru": -1.84, "Al": -1.12}, "mean_basin_volumes_Å3": {"Y": 15.8, "Ru": 27.4, "Al": 27.7}}, "ground_state": {"method": "r²SCAN", "program": "our DFT code", "energy_above_hull_meV_per_atom": 88, "magnetic_order": "none"}, "notes_on_the_results": {"notes": ["The remaining notes are on the crystal's structure and ground state.", "Another structure of this formula, one built by analogy with a form of Ce₂RuAl, in space group P6_3cm, lies 26 meV per atom below the crystal."]}, "run_times": {"this_property": ["Our DFT code, r²SCAN single point with Bader charges (4 atoms, 2,400 k-points): 12 s on 4 vCPUs (Intel Xeon)."]}}